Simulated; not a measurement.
{"formula": "GeSCl2", "space_group": "Pnna", "property": "band gap under pressure", "method": {"name": "r²SCAN+rVV10, from cells of slightly less and more volume with the shape and atoms relaxed, at 0 K", "program": "dft", "known_error": "In our tests of r²SCAN on nine mostly stiff crystals without moments, the gap's dE/d ln V was on average 1.0 eV from the measured one and its dE/dP 7 meV per GPa, though a soft crystal's error per GPa can be many times that."}, "notes": ["Its molecules, chains or layers are only weakly bound to one another, so the modulus, and any slope per GPa, is rough.", "The remaining notes are on the crystal's structure and ground state.", "The gap of a halide in r²SCAN+rVV10 is typically 25 to 35% too narrow, by our tests."], "values": {"gap_slope_with_pressure_meV_per_GPa": -251, "gap_slope_with_log_volume_eV": 1.85, "least_direct_gap_slope_with_log_volume_eV": 1.83, "hydrostatic_bulk_modulus_GPa": 7.4}, "structure": {"cell": {"a": 5.54, "b": 5.161, "c": 15.007}, "sites": [["Ge", "4c", 0.25, 0, 0.1731], ["S", "4d", 0.0007, 0.25, 0.25], ["Cl", "8e", 0.015, 0.7218, 0.4097]], "relaxed_in": "r²SCAN+rVV10", "starting_structure": "a calculated one from the Alexandria database"}, "ground_state": {"method": "r²SCAN+rVV10", "program": "dft", "energy_above_hull_meV_per_atom": 8, "band_gap_eV": 3.33, "magnetic_order": "none"}, "notes_on_the_results": {"notes": ["With 2% less and more volume (steps of 0.02 in ln V), and the shape and atoms relaxed, the pressure changes by +0.17 and −0.12 GPa, which is a bulk modulus of 7.4 GPa. Each 1% of volume changes a by 0.44%, b by 0.27% and c by 0.29%.", "The r²SCAN+rVV10 gap changes by −36 meV when squeezed and by +38 meV when stretched, so dE/d ln V is 1.85 eV and dE/dP is −251.2 meV per GPa.", "The least direct gap changes by −36 meV when squeezed and by +37 meV when stretched, so its dE/d ln V is 1.83 eV and its dE/dP is −248.4 meV per GPa."]}, "run_times": {"this_property": ["r²SCAN+rVV10 relaxation in a fixed cell, 8 runs (16 atoms, 100 k-points): from 11 s (2 steps) to 55 s (5 steps) on 16 vCPUs (Intel Xeon), summing to 3.3 min.", "r²SCAN+rVV10 single point with band energies, 3 runs (16 atoms, 24 k-points, bands at 50 k-points): 9 to 18 s each on 16 vCPUs (Intel Xeon), summing to 42 s.", "Together these used 64 vCPU-minutes."]}}